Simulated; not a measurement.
{"material": "amorphous SiO₂/largely crystalline HfO₂ with an oxide layer of 50% Sc and 50% Ta, at 10.9×10¹⁴ cations/cm²", "family": "thinner and thicker dipole layers between amorphous silica and largely crystalline hafnia", "design": {"dopant": "Ta", "codopant": "Sc", "share": 50, "cations": 12}, "added_cations_1e14_per_cm2": {"Sc": 5.44, "Ta": 5.44}, "method": "Learned potentials made this structure. NEP89 quenched the two films, and PET-MAD relaxed them, and then, with every mass set to 25 u, melted the middle of the stack at 5000 K, held it at 3200 K for 4.5 ps, cooled it to 1400 K in 9 ps and then to 100 K, and relaxed it. r²SCAN at 500 eV (PAW, Γ point, dipole correction) then relaxed it for up to 12 steps, towards 0.12 eV/Å. Atoms tagged 0 stayed where the potentials put them, and those tagged 2 moved as one body. The undoped stacks' and crystalline oxides' values were calculated beforehand in the DFT code, with the same PAW files. A threshold shift is the vacuum step of a blank, which is the same stack with a layer of HfO₂, less this stack's. The blank's layer has as many cations as this one. What HSE06 adds to the blank is taken from a blank with eight. No cell was tested for whether bonds still join the silica to the hafnia.", "check_against_measurements": "At this dose the method failed its check. With La, Al and Y, mean shifts from the blank were 0.37 V off, where predicting no shift gives 0.29, though the three came out in the measured order. From the stack with no layer, which wasn't the check's zero, they were 0.20 V off. The measured values were interpolated or scaled from other doses, and the other elements and quantities are unchecked at this one. Measured with Sc alone, in other stacks: −0.05 V for a whole film of its oxide, with fixed charge taken out (Adachi et al., ECS Transactions 11(4), 157, 2007). Measured with Ta alone, in other stacks: about +0.1 V from a cap of unknown dose (Sato et al., VLSI Symposium 2008).", "limits": "There is no silicon channel, gate metal or fixed charge, and the layer was put at the interface by hand. The potentials have no explicit long-range electrostatics. PET-MAD's energies favour large dipoles more than r²SCAN's do, so it probably exaggerates differences between layers. The slab's free faces can set its gap. The melt's height is fixed by an assumed volume for each oxide, which the added thickness mostly repeats.", "note": "This is one small glass. Its step scatters from glass to glass by 0.6 to 1.2 V, depending on the layer, so only the mean of many is a prediction. A state's shares are as the DFT code divides it among the atoms, and another division would give other shares.", "zero_of_the_shifts": "The blank only adds HfO₂ to HfO₂, which should shift nothing, yet its vacuum step lies 0.41 ± 0.05 V from that of the stack with no layer, for an unknown cause. So the zero of these shifts is unsure by about that much, and those from the blank were mostly more negative than the measured ones. This layer's mean shift is negative from the blank and positive from the stack with no layer, so the calculation doesn't show which way it moves a threshold.", "threshold_shift_of_all_cells_V": {"mean": -0.111, "standard_error": 0.075, "cells": 128, "mean_from_the_stack_with_no_layer": 0.299}, "r2SCAN": {"vacuum_step_hafnia_less_silica_eV": -1.926, "slab_gap_eV": 4.097, "highest_filled_state_shares": {"O": 0.95, "Si": 0.03, "Hf": 0.0, "Sc": 0.03, "Ta": 0.0}, "lowest_empty_state_shares": {"O": 0.35, "Si": 0.01, "Hf": 0.07, "Sc": 0.07, "Ta": 0.5}, "threshold_shift_V": 0.488, "largest_force_left_eV_per_angstrom": 0.436, "dopants": {"Sc": {"effective_coordination_number": 4.44, "oxygen_bond_angstrom": 2.052, "share_of_its_oxygens_on_Si": 0.3, "share_of_its_oxygens_on_Hf": 0.41}, "Ta": {"effective_coordination_number": 5.0, "oxygen_bond_angstrom": 1.926, "share_of_its_oxygens_on_Si": 0.37, "share_of_its_oxygens_on_Hf": 0.22}}, "Si_O_Si_bridges": 41, "oxygens_on_one_Si": 14, "O_O_bonds": 0}, "structure_from_the_learned_potentials": {"cell_angstrom": [10.5, 10.5, 31.0], "elements": "O Si Si O O Si Si O O Si O O O O O O Si Si O O O O O Si O O O O O Si O O Si Si Si O O O O O Si O Si O O Si O Si O O O O O O Si Si Si O Si O Si O O O O O Si Si Si O O O O O Hf O O O O O Hf O Hf O Hf O O O O Hf O O O O O Hf O Hf Hf O Hf O O Hf Hf O O O O Hf O O Hf O O Hf Hf O Hf Hf O Hf Hf O O O Hf O O O O Hf O Hf O O Hf Hf O O O O O O O O Sc O Sc O Ta O O Sc Ta O O O O O Sc O O O O O O Sc O Ta O O Sc Ta O O O O Ta Ta", "tags": "100010010110110111110011000011111010011100101100100110011100101100100111222212212121221211222221122221211212112212211212111111212112211222111111111111111111111111111111111111111111", "positions_angstrom": [[2.895, 1.538, 10.77], [0.858, 0.258, 6.798], [0.683, 7.931, 6.45], [0.767, 7.976, 8.08], [8.628, 2.257, 13.106], [5.648, 7.048, 6.704], [1.409, 3.101, 6.863], [4.184, 4.516, 12.574], [6.904, 7.275, 5.652], [5.322, 10.205, 13.214], [1.285, 10.44, 12.302], [8.52, 2.298, 8.325], [7.408, 1.895, 10.81], [5.808, 9.191, 12.069], [2.857, 6.079, 8.17], [4.899, 5.285, 15.222], [5.065, 4.589, 16.694], [7.661, 1.273, 12.306], [7.795, 5.17, 12.346], [2.057, 8.876, 10.291], [10.346, 3.455, 6.605], [1.143, 9.414, 5.916], [6.268, 1.041, 13.159], [0.918, 9.12, 11.452], [4.306, 6.373, 6.049], [8.108, 4.556, 7.104], [7.948, 8.412, 7.737], [8.141, 2.042, 5.852], [0.67, 7.771, 12.258], [8.022, 2.919, 9.754], [5.817, 6.117, 10.979], [0.985, 5.479, 9.976], [4.508, 5.979, 11.919], [8.178, 8.204, 6.116], [7.208, 9.125, 11.278], [1.36, 10.481, 8.321], [1.685, 6.778, 5.922], [2.238, 2.036, 13.494], [6.699, 9.405, 9.759], [3.822, 0.147, 12.843], [8.206, 0.493, 6.406], [6.148, 6.028, 7.853], [1.315, 1.895, 14.886], [6.993, 0.261, 7.501], [4.104, 3.299, 16.375], [2.57, 0.948, 12.274], [1.627, 2.932, 8.45], [8.802, 3.104, 6.929], [10.238, 9.387, 10.3], [5.395, 8.51, 7.434], [6.852, 3.969, 9.355], [9.285, 3.786, 10.328], [3.289, 6.416, 10.908], [9.749, 0.4, 6.92], [2.838, 5.842, 6.576], [2.266, 2.833, 9.972], [7.43, 6.18, 11.136], [0.919, 3.46, 15.037], [6.639, 9.308, 8.169], [1.596, 1.596, 6.23], [0.142, 4.433, 10.902], [2.412, 4.269, 6.29], [7.898, 7.696, 11.539], [8.179, 10.257, 11.952], [9.667, 7.594, 5.927], [8.064, 9.692, 5.411], [2.621, 5.577, 9.701], [0.899, 9.18, 9.171], [7.376, 5.182, 8.421], [8.096, 6.067, 9.611], [1.094, 3.138, 11.055], [3.286, 4.083, 9.872], [4.553, 6.634, 23.778], [4.223, 8.383, 25.588], [3.075, 10.134, 25.163], [7.032, 4.884, 25.542], [1.441, 1.438, 18.651], [9.476, 8.387, 25.586], [7.075, 10.137, 23.583], [2.106, 5.818, 14.072], [0.411, 1.384, 24.056], [1.032, 9.398, 17.1], [5.668, 4.883, 24.064], [5.95, 8.438, 21.712], [3.078, 3.133, 25.16], [1.78, 4.889, 25.539], [6.584, 4.489, 17.272], [7.081, 6.628, 23.581], [2.253, 1.497, 16.143], [7.403, 10.268, 21.438], [4.551, 3.134, 23.77], [4.549, 10.137, 23.778], [9.802, 6.637, 23.773], [1.778, 1.384, 25.529], [9.476, 4.889, 25.589], [2.203, 10.08, 21.564], [3.447, 8.434, 18.302], [8.331, 6.634, 25.166], [5.666, 1.386, 24.067], [9.474, 1.38, 25.584], [8.329, 3.135, 25.171], [6.32, 0.269, 19.822], [1.825, 3.138, 23.576], [1.902, 3.126, 21.447], [4.558, 4.851, 20.207], [7.081, 3.134, 23.584], [3.331, 6.521, 19.86], [9.801, 3.138, 23.78], [0.724, 1.258, 21.842], [10.204, 1.189, 19.895], [9.795, 10.134, 23.768], [7.034, 8.384, 25.534], [9.777, 4.939, 20.102], [1.825, 10.131, 23.575], [1.83, 6.634, 23.576], [7.27, 3.182, 21.394], [7.254, 6.692, 21.461], [4.22, 1.388, 25.588], [4.618, 8.228, 19.978], [3.078, 6.633, 25.164], [8.833, 9.957, 19.746], [4.676, 1.446, 20.196], [2.019, 6.573, 21.474], [8.488, 8.395, 21.758], [0.649, 4.927, 21.907], [8.536, 1.508, 21.3], [0.416, 4.888, 24.061], [6.495, 7.161, 16.172], [1.782, 8.386, 25.533], [0.937, 9.839, 19.925], [0.681, 8.338, 21.96], [8.329, 10.133, 25.165], [7.032, 1.388, 25.543], [9.924, 8.312, 20.355], [3.168, 4.787, 21.676], [4.222, 4.88, 25.583], [0.415, 8.388, 24.058], [5.664, 8.385, 24.064], [8.442, 4.969, 21.635], [5.992, 1.408, 21.972], [5.891, 4.934, 21.904], [8.161, 3.62, 19.55], [8.663, 9.522, 16.687], [0.954, 6.377, 16.673], [0.151, 0.757, 14.889], [8.526, 6.825, 19.694], [8.799, 4.118, 13.654], [8.888, 3.482, 15.954], [3.364, 4.224, 14.248], [5.923, 6.422, 19.86], [0.501, 6.538, 13.687], [5.332, 9.353, 14.598], [6.318, 8.592, 18.576], [7.436, 10.402, 18.12], [8.022, 3.047, 17.608], [3.206, 1.498, 21.63], [0.028, 8.167, 14.69], [6.819, 1.687, 17.325], [9.189, 1.588, 18.204], [0.306, 3.184, 20.138], [7.004, 6.85, 18.086], [4.304, 5.369, 17.912], [3.518, 7.469, 15.948], [9.735, 5.612, 14.809], [0.612, 6.633, 19.922], [3.207, 8.256, 21.659], [3.23, 3.233, 19.629], [2.478, 10.137, 18.331], [4.019, 1.145, 18.217], [2.746, 2.531, 17.736], [4.677, 6.984, 13.196], [10.412, 5.067, 12.403], [2.713, 6.719, 17.658], [5.061, 7.466, 15.015], [3.697, 10.092, 20.144], [9.497, 4.88, 17.978], [5.74, 3.176, 20.027], [1.581, 4.039, 17.529], [0.11, 4.748, 16.47], [10.277, 9.615, 15.822]]}, "structure_after_r2SCAN": {"cell_angstrom": [10.5, 10.5, 31.0], "elements": "O Si Si O O Si Si O O Si O O O O O O Si Si O O O O O Si O O O O O Si O O Si Si Si O O O O O Si O Si O O Si O Si O O O O O O Si Si Si O Si O Si O O O O O Si Si Si O O O O O Hf O O O O O Hf O Hf O Hf O O O O Hf O O O O O Hf O Hf Hf O Hf O O Hf Hf O O O O Hf O O Hf O O Hf Hf O Hf Hf O Hf Hf O O O Hf O O O O Hf O Hf O O Hf Hf O O O O O O O O Sc O Sc O Ta O O Sc Ta O O O O O Sc O O O O O O Sc O Ta O O Sc Ta O O O O Ta Ta", "tags": "100010010110110111110011000011111010011100101100100110011100101100100111222212212121221211222221122221211212112212211212111111212112211222111111111111111111111111111111111111111111", "positions_angstrom": [[2.797, 1.605, 10.762], [0.858, 0.258, 6.798], [0.683, 7.931, 6.45], [0.767, 7.976, 8.08], [8.746, 2.274, 12.964], [5.648, 7.048, 6.704], [1.409, 3.101, 6.863], [4.282, 4.605, 12.438], [6.904, 7.275, 5.652], [5.296, 10.455, 13.2], [1.386, 10.408, 12.327], [8.52, 2.298, 8.325], [7.403, 1.873, 10.766], [5.686, 9.46, 12.003], [2.857, 6.079, 8.17], [4.622, 5.49, 15.046], [4.619, 4.859, 16.535], [7.724, 1.292, 12.259], [7.584, 5.133, 12.195], [2.092, 8.87, 10.264], [10.346, 3.455, 6.605], [1.143, 9.414, 5.916], [6.387, 1.167, 13.222], [1.012, 9.087, 11.474], [4.306, 6.373, 6.049], [8.108, 4.556, 7.104], [7.948, 8.412, 7.737], [8.141, 2.042, 5.852], [0.849, 7.815, 12.412], [8.024, 2.928, 9.746], [5.733, 6.235, 10.766], [0.919, 5.552, 9.911], [4.483, 6.069, 11.767], [8.178, 8.204, 6.116], [7.113, 9.178, 11.287], [1.36, 10.481, 8.321], [1.685, 6.778, 5.922], [1.921, 2.204, 13.405], [6.677, 9.402, 9.749], [3.864, 0.638, 12.943], [8.206, 0.493, 6.406], [6.148, 6.028, 7.853], [0.828, 2.039, 14.664], [6.993, 0.261, 7.501], [3.71, 3.538, 16.196], [2.481, 1.094, 12.284], [1.627, 2.932, 8.45], [8.802, 3.104, 6.929], [10.286, 9.343, 10.362], [5.395, 8.51, 7.434], [6.852, 3.969, 9.355], [9.264, 3.818, 10.312], [3.202, 6.494, 10.861], [9.749, 0.4, 6.92], [2.838, 5.842, 6.576], [2.212, 2.91, 9.974], [7.33, 6.234, 11.051], [0.141, 3.492, 14.797], [6.639, 9.308, 8.169], [1.596, 1.596, 6.23], [0.08, 4.549, 10.886], [2.412, 4.269, 6.29], [7.73, 7.724, 11.594], [8.154, 10.248, 11.949], [9.667, 7.594, 5.927], [8.064, 9.692, 5.411], [2.554, 5.623, 9.68], [0.899, 9.18, 9.171], [7.376, 5.182, 8.421], [8.09, 6.109, 9.582], [1.066, 3.281, 11.065], [3.24, 4.145, 9.878], [4.042, 6.961, 23.507], [3.712, 8.71, 25.318], [2.563, 10.461, 24.892], [6.52, 5.211, 25.271], [0.98, 1.733, 18.454], [8.965, 8.714, 25.315], [6.563, 10.464, 23.312], [1.985, 5.654, 13.857], [-0.101, 1.711, 23.785], [0.618, 9.428, 16.867], [5.156, 5.21, 23.793], [5.452, 8.754, 21.443], [2.566, 3.461, 24.889], [1.268, 5.216, 25.268], [6.083, 4.786, 17.226], [6.569, 6.955, 23.31], [1.748, 1.769, 15.975], [6.9, 10.572, 21.177], [4.039, 3.461, 23.499], [4.038, 10.464, 23.507], [9.29, 6.965, 23.502], [1.267, 1.711, 25.258], [8.964, 5.216, 25.318], [1.694, 10.393, 21.288], [3.026, 8.753, 17.978], [7.819, 6.961, 24.895], [5.154, 1.713, 23.796], [8.962, 1.707, 25.313], [7.818, 3.462, 24.9], [5.784, 0.499, 19.57], [1.314, 3.465, 23.305], [1.406, 3.444, 21.18], [4.052, 5.176, 19.951], [6.569, 3.462, 23.314], [2.852, 6.86, 19.603], [9.29, 3.465, 23.51], [0.216, 1.58, 21.575], [9.711, 1.498, 19.643], [9.284, 10.461, 23.497], [6.523, 8.711, 25.264], [9.301, 5.263, 19.874], [1.314, 10.458, 23.305], [1.318, 6.961, 23.305], [6.769, 3.503, 21.137], [6.752, 7.008, 21.209], [3.708, 1.716, 25.318], [4.138, 8.546, 19.683], [2.566, 6.96, 24.893], [8.317, 10.274, 19.489], [4.187, 1.734, 19.942], [1.532, 6.91, 21.198], [7.993, 8.715, 21.508], [0.142, 5.26, 21.633], [8.018, 1.829, 21.022], [-0.095, 5.215, 23.791], [6.27, 7.313, 15.957], [1.271, 8.713, 25.262], [0.418, 10.139, 19.65], [0.179, 8.672, 21.694], [7.817, 10.46, 24.894], [6.52, 1.715, 25.273], [9.425, 8.635, 20.097], [2.659, 5.111, 21.414], [3.71, 5.207, 25.312], [-0.097, 8.715, 23.787], [5.152, 8.712, 23.793], [7.939, 5.286, 21.393], [5.488, 1.716, 21.7], [5.378, 5.256, 21.64], [7.693, 3.948, 19.306], [8.212, 9.709, 16.524], [0.673, 6.51, 15.916], [-0.181, 0.771, 14.641], [8.036, 7.131, 19.473], [8.67, 4.162, 13.465], [8.319, 3.777, 15.787], [3.294, 4.245, 14.009], [5.434, 6.719, 19.606], [0.398, 6.6, 13.782], [5.206, 9.532, 14.53], [5.852, 8.831, 18.295], [6.911, 10.584, 17.854], [7.482, 3.289, 17.426], [2.7, 1.812, 21.356], [-0.508, 8.306, 14.462], [6.3, 1.933, 17.134], [8.751, 1.93, 17.946], [-0.183, 3.506, 19.876], [6.603, 7.058, 17.885], [3.765, 5.687, 17.643], [3.21, 7.734, 15.591], [9.308, 5.778, 14.584], [0.116, 6.967, 19.662], [2.709, 8.584, 21.401], [2.723, 3.564, 19.371], [1.976, 10.423, 18.04], [3.542, 1.448, 17.967], [2.273, 2.835, 17.522], [4.665, 7.144, 12.987], [10.275, 5.244, 12.336], [2.273, 7.087, 17.217], [4.855, 7.636, 14.801], [3.166, 10.394, 19.86], [9.093, 5.323, 17.732], [5.238, 3.478, 19.775], [1.112, 4.342, 17.211], [-0.429, 4.909, 16.196], [9.817, 9.706, 15.616]]}, "run_times": ["melt and quench of 2 cells with the learned potential PET-MAD, 64 runs (180 atoms): 2,666 to 7,675 s each on 4 vCPUs (AMD EPYC, Intel Xeon).", "r²SCAN relaxation, 128 runs (180 atoms): 144 to 955 s each on 16 vCPUs (AMD EPYC, Intel Xeon).", "HSE06 single point, 4 runs (180 atoms): 532 to 933 s each on 16 vCPUs (AMD EPYC)."]}